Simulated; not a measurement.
{"formula": "Sn4SbTe2Se", "space_group": "P2/m", "property": "relaxed structure and formation energy", "method": {"name": "r²SCAN+rVV10", "program": "dft"}, "notes": ["A learned potential took the relaxation's first steps, and DFT finished it. No distortion of lower symmetry was looked for, except any that an order of spins or orbitals brings, so the crystal may be unstable against one.", "The values with spin–orbit coupling rest on a further run, with no atom moved. All the others leave it out.", "The hull is built from a list of measured and predicted phases of these elements, in the same method. Most of those were relaxed by a learned potential and then loosely by DFT, which in a few left the potential's cell as it was.", "The states at the Fermi level are averaged over about 0.1 eV.", "A label such as Sn1 counts that element's sites, in the structure's order.", "Our list of phases has no other structure of this formula, so none was compared."], "values": {"formation_energy_eV_per_atom": -0.224, "energy_above_hull_meV_per_atom": 40, "cohesive_energy_eV_per_atom": 3.27, "band_gap_eV": 0.0, "states_at_fermi_level_per_eV_per_atom": 0.42, "unenhanced_sommerfeld_coefficient_mJ_per_K2_per_mol_of_atoms": 0.99, "density_g_per_cm3": 6.58, "volume_Å3_per_atom": 29.35, "magnetic_order": "none", "formation_energy_with_spin_orbit_eV_per_atom": -0.216, "band_gap_with_spin_orbit_eV": 0.0, "states_at_fermi_level_with_spin_orbit_per_eV_per_atom": 0.42, "dimensions_of_bonding": 3, "is_polar": false, "nearest_neighbours_Å": {"Sn–Se": 3.02, "Sn–Sb": 3.03, "Sn–Te": 3.13}, "neighbours": {"Sn1": "2 Se at 3.02 Å, 1 Sb at 3.05 Å and 3 Te (1 at 3.13 and 2 at 3.15 Å)", "Sn2": "1 Se at 3.03 Å, 2 Sb at 3.03 Å and 3 Te (2 at 3.14 and 1 at 3.15 Å) [SnSeTe₃, with angles of 88, 90 and 177°]", "Sb": "6 Sn (4 at 3.03 and 2 at 3.05 Å) [octahedron]", "Te1": "6 Sn at 3.15 Å", "Te2": "6 Sn (2 at 3.13 and 4 at 3.14 Å)", "Se": "6 Sn (4 at 3.02 and 2 at 3.03 Å)"}, "lowest_mixture_of_other_formulas": [{"formula": "SnTe", "space_group": "Fm-3m", "share_of_atoms": 0.5, "formation_energy_eV_per_atom": -0.283, "structure_is_from": "the Materials Project"}, {"formula": "SnSe", "space_group": "Pnma", "share_of_atoms": 0.25, "formation_energy_eV_per_atom": -0.478, "structure_is_from": "the Materials Project"}, {"formula": "SnSb", "space_group": "C2/m", "share_of_atoms": 0.25, "formation_energy_eV_per_atom": -0.014, "structure_is_by_analogy": true}], "energy_above_that_mixture_meV_per_atom": 40}, "structure": {"cell": {"a": 7.539, "b": 4.352, "c": 7.591, "beta": 109.46}, "sites": [["Sn", "2m", 0.2577, 0, 0.7645], ["Sn", "2n", 0.2461, 0.5, 0.2363], ["Sb", "1a", 0, 0, 0], ["Te", "1f", 0, 0.5, 0.5], ["Te", "1g", 0.5, 0, 0.5], ["Se", "1e", 0.5, 0.5, 0]], "relaxed_in": "r²SCAN+rVV10", "before_relaxation": {"source": "a calculated one from the Alexandria database", "space_group": "P2/m", "cell": {"a": 7.624, "b": 4.411, "c": 7.667, "beta": 109.4}, "sites": [["Sn", "2m", 0.2584, 0, 0.7641], ["Sn", "2n", 0.2468, 0.5, 0.2363], ["Sb", "1a", 0, 0, 0], ["Te", "1f", 0, 0.5, 0.5], ["Te", "1g", 0.5, 0, 0.5], ["Se", "1e", 0.5, 0.5, 0]]}}, "notes_on_the_results": {"notes": ["Through its 3 Te and 2 Se, Sn1 shares edges with 8 Sn, and corners with 9 Sn (Sn–Se/Te–Sn 88 to 180°). Through its 3 Te and 1 Se, Sn2 shares edges with 5 Sn, and corners with 10 Sn (Sn–Se/Te–Sn 88 to 180°). That count leaves out Sb.", "The formation energy is relative to grey Sn, rhombohedral Sb, trigonal Te and trigonal Se.", "No lower state came from starting with parallel or opposed spins."], "on_the_method": {"known_error": "On compounds with a large volume per atom in our tests, it missed measured formation enthalpies by 0.06 eV per atom and volumes by 1.7% on average. Its competing phases and elements may have used any of our builds. Put on one zero, their energies agreed within 0.13 meV per atom in nine of ten, but about one magnetic run in fifty ended in another state."}}, "run_times": {"relaxation_and_ground_state": ["The learned potential PET-MAD, first guess at the structure, which DFT may not use (8 atoms): 10 s on 4 vCPUs (AMD EPYC).", "r²SCAN+rVV10 single point, 2 runs (8 atoms): 12 s (128 k-points, light settings) and 15 s (36 k-points, spin-polarised) on 4 vCPUs (AMD EPYC).", "r²SCAN+rVV10 single point, 7 runs: from 8 s (8 atoms, 128 k-points, spin-polarised, light settings) to 12 s (16 atoms, 64 k-points, spin-polarised, light settings) on 16 vCPUs (AMD EPYC), summing to 73 s.", "r²SCAN+rVV10 relaxation, 2 runs (8 atoms): 13 s (144 k-points, 6 steps) and 16 s (384 k-points, 4 steps) on 16 vCPUs (AMD EPYC).", "r²SCAN+rVV10 single point with band energies (8 atoms, 210 k-points, bands at 274 k-points): 12 s on 16 vCPUs (AMD EPYC).", "r²SCAN+rVV10 single point with density of states (8 atoms, 80 k-points, 640-point k-mesh for the density of states): 11 s on 16 vCPUs (AMD EPYC).", "r²SCAN+rVV10+SOC single point with density of states (8 atoms, 80 k-points, 640-point k-mesh for the density of states): 29 s on 16 vCPUs (AMD EPYC).", "Together these used 44 vCPU-minutes."]}}